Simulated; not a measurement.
{"material": "amorphous Ge₁₀Te₉₀", "family": "infrared chalcogenide glasses", "design": {"base": "Te", "second": "Ge", "second_percent": 10, "third": null, "third_percent": 0, "fourth": null, "fourth_percent": 0}, "nominal_atomic_percent": {"Ge": 10.0, "Te": 90.0}, "method": "One cell of this glass, which learned potentials quenched from the melt and DFT then relaxed. One cell's values scatter about the glass's. The melts were cooled under a load, which was chosen to bring six trial glasses near their measured densities. So fast a quench leaves more disorder than a real glass has, and the composition may really crystallise or unmix. VASP then calculated the cells in r²SCAN+rVV10 at one k-point, without spin. A learned potential proposes how the ions follow a strain or a field, and directions in which it slides are pinned. That can leave one cell's modulus a fifth too high. The moduli are Voigt's averages, an upper bound. Neighbours are counted within 0.4 Å of the sum of their covalent radii but not across four-membered rings, and their means are over the atoms. The mean bond length averages each kind of bond's median. The formation energy is from the elements' crystals and molecules, with no correction. The electrons' responses are plain r²SCAN's. The spectrum is of independent electrons on a finer mesh, with the empty bands raised by HSE06's shift. Tauc's line is fitted where α is 100,000 to 400,000 per cm. The index is at 1550 nm, from that spectrum alone. The index leaves out the defects' absorption, below the Tauc gap or under 0.25 eV in r²SCAN. A nearly gapless cell's index can be a fifth from the others'.", "check_against_measurements": {"summary": "Against measurements on chalcogenide films and glasses, this method's mean error, and its root-mean-square error in a change, were: density 3% low and 4% (32 cases, and 1 with no value); Young's modulus 14% low and 20% (32 cases); index 7% high and 11% (18 cases); dielectric constant κ 4% high and 24% (8 cases, and 2 with no value); Tauc gap 22% low and 29% (27 cases). Over amorphous materials of all sorts, they were 1% high and 2% for 50 bond lengths, and 1% high and 13% for 53 coordination numbers. Between like materials the Tauc gap did no better than predicting no change. There were too few cases to judge dielectric constant κ. No formation energy or thermal conductivity was compared.", "properties": {"density": {"bar": "met", "least_change_taken_as_resolved": "10%"}, "Young's modulus": {"bar": "missed, with an error in a change of 20%, against a bar of 13% and 44% for predicting no change", "least_change_taken_as_resolved": "22%"}, "refractive index": {"bar": "missed, with an error in a change of 11%, against a bar of 3.5% and 22% for predicting no change", "least_change_taken_as_resolved": "13%"}, "mean bond length": {"bar": "missed, with an error in a change of 2.7% among films, against a bar of 2% and 22% for predicting no change", "least_change_taken_as_resolved": "4%"}, "mean coordination number": {"bar": "missed, with an error in a change of 13% (15% among films), against a bar of 10% and 69% for predicting no change", "least_change_taken_as_resolved": "17%"}}, "failed": {"Tauc gap, between like materials": "an error in a change of 29%, against a bar of 9% and 24% for predicting no change"}}, "atoms_in_the_cell": {"Ge": 10, "Te": 90}, "density_g_per_cm3": 5.579, "youngs_modulus_gpa": 20.817, "mean_coordination": 2.42, "mean_bond_length_angstrom": 2.785, "formation_energy_ev_per_atom": 0.107, "refractive_index": 5.068, "tauc_gap_ev": 0.6, "bulk_modulus_gpa": 16.405, "shear_modulus_gpa": 8.078, "hse06_gap_between_levels_at_gamma_ev": 0.827, "failures": ["It gave no response to a field. Its Born charges missed their sum rule by over 0.1 e an atom, as a stalled run's can, and it is left out."], "structure_from_the_learned_potential": {"cubic_cell_side_angstrom": 15.215, "positions_angstrom": {"Ge": [[13.595, 10.177, 13.127], [3.395, 11.172, 15.117], [1.107, 10.025, 10.448], [10.949, 7.699, 14.768], [14.859, 13.759, 14.483], [14.413, 5.875, 9.324], [9.855, 14.796, 8.061], [4.09, 8.0, 13.067], [5.21, 9.15, 2.79], [7.151, 2.335, 9.377]], "Te": [[0.774, 7.347, 11.502], [13.504, 7.832, 14.421], [7.339, 0.769, 11.493], [3.454, 13.342, 6.736], [10.436, 2.927, 2.491], [6.49, 3.318, 4.551], [6.611, 3.317, 12.759], [4.578, 4.438, 6.614], [2.748, 9.649, 3.494], [4.808, 0.39, 3.259], [0.767, 1.516, 2.238], [2.723, 5.541, 3.891], [8.417, 0.531, 0.01], [0.872, 1.056, 8.04], [13.145, 3.842, 7.676], [11.068, 10.78, 12.567], [0.709, 4.755, 12.895], [5.419, 7.054, 6.942], [12.423, 15.182, 8.814], [8.321, 11.664, 3.079], [5.283, 12.927, 4.202], [4.61, 14.975, 10.485], [10.014, 0.45, 3.96], [11.21, 7.316, 5.486], [9.464, 13.498, 13.82], [7.214, 10.224, 8.583], [13.961, 11.359, 10.485], [4.387, 5.778, 14.495], [8.699, 13.542, 10.051], [10.257, 2.229, 13.181], [0.576, 2.726, 10.312], [11.037, 14.504, 11.444], [1.278, 1.192, 12.647], [10.096, 10.441, 8.379], [8.251, 5.517, 4.657], [3.465, 4.084, 12.527], [1.974, 7.417, 6.085], [10.205, 6.743, 1.875], [0.179, 3.947, 5.664], [1.571, 5.391, 8.067], [8.868, 1.919, 7.477], [5.435, 6.592, 2.421], [7.137, 9.623, 4.522], [10.591, 4.206, 15.05], [9.475, 13.235, 5.971], [1.174, 9.934, 7.762], [11.059, 4.534, 5.894], [3.89, 10.616, 7.545], [9.855, 6.263, 12.852], [4.628, 1.485, 14.528], [13.441, 12.768, 7.924], [7.566, 4.66, 10.446], [6.791, 8.143, 10.332], [3.211, 1.081, 5.528], [11.324, 13.161, 0.938], [14.558, 11.342, 0.131], [5.961, 14.485, 0.459], [11.891, 10.552, 5.182], [15.151, 14.014, 11.863], [1.897, 14.693, 0.252], [6.395, 9.244, 12.921], [14.988, 4.506, 0.882], [12.941, 1.538, 12.867], [1.028, 6.735, 1.969], [13.436, 6.96, 3.772], [2.441, 12.194, 2.132], [7.704, 7.22, 0.702], [13.592, 13.393, 2.861], [4.615, 2.087, 8.798], [7.609, 3.112, 1.884], [3.469, 11.404, 10.801], [8.068, 6.226, 7.31], [0.955, 14.998, 4.341], [13.534, 8.051, 8.076], [3.477, 12.937, 13.193], [10.788, 10.499, 2.48], [3.452, 7.388, 10.59], [6.7, 13.422, 6.617], [9.606, 9.926, 14.739], [11.199, 8.143, 9.613], [2.025, 9.212, 14.15], [12.415, 5.555, 11.492], [2.076, 13.984, 9.265], [12.595, 0.042, 4.748], [13.889, 3.293, 3.321], [14.13, 9.694, 3.81], [4.508, 3.052, 1.593], [11.302, 3.518, 9.962], [13.016, 0.268, 0.201], [5.812, 10.503, 0.594]]}}, "structure_relaxed_by_dft": {"cubic_cell_side_angstrom": 15.375, "positions_angstrom": {"Ge": [[13.678, 10.52, 13.496], [3.846, 11.355, 15.19], [1.757, 10.093, 11.183], [11.594, 7.493, 14.533], [15.005, 13.854, 14.996], [14.612, 5.828, 9.298], [9.681, 14.719, 8.241], [4.465, 8.026, 13.193], [5.31, 9.249, 2.856], [7.072, 2.289, 9.289]], "Te": [[1.266, 7.201, 11.658], [14.112, 7.974, 13.979], [7.176, 0.639, 11.367], [3.237, 13.74, 6.613], [10.173, 2.514, 2.252], [6.861, 3.187, 4.547], [6.905, 3.506, 12.762], [4.516, 5.118, 6.388], [2.732, 9.741, 3.185], [4.545, 0.653, 3.387], [0.202, 1.69, 2.205], [2.826, 6.054, 3.592], [8.172, 0.272, 14.74], [0.209, 1.338, 8.289], [13.373, 3.866, 7.533], [11.25, 10.72, 12.676], [1.073, 4.737, 13.147], [5.867, 7.458, 7.24], [12.463, 15.009, 8.668], [8.48, 11.629, 3.314], [5.195, 13.306, 4.305], [4.06, 0.213, 10.409], [9.593, 0.243, 3.904], [11.086, 7.685, 5.137], [9.5, 13.344, 13.867], [7.263, 10.092, 8.72], [14.767, 11.467, 11.334], [4.49, 5.847, 14.727], [7.9, 13.687, 9.907], [10.192, 1.862, 12.782], [0.483, 2.897, 10.811], [11.265, 14.225, 11.207], [0.912, 1.476, 13.537], [10.053, 10.212, 8.41], [8.374, 5.565, 4.508], [4.071, 4.011, 12.674], [0.761, 7.658, 6.78], [11.231, 6.239, 1.475], [0.309, 4.737, 5.388], [2.171, 5.489, 7.968], [8.982, 1.788, 7.538], [5.372, 6.673, 2.483], [7.006, 9.784, 4.807], [10.65, 3.828, 14.701], [9.233, 13.168, 6.152], [1.377, 10.197, 8.219], [11.069, 4.828, 5.911], [3.877, 11.038, 7.477], [10.676, 5.889, 12.611], [4.721, 1.571, 14.798], [13.999, 12.873, 7.865], [7.782, 4.562, 10.354], [7.211, 8.091, 10.679], [2.739, 1.357, 5.526], [11.086, 13.065, 0.766], [14.809, 11.367, 0.331], [5.847, 14.668, 0.805], [12.454, 11.554, 5.505], [0.053, 14.289, 12.394], [1.744, 15.149, 0.475], [6.85, 9.159, 13.209], [15.016, 4.877, 0.813], [12.776, 0.612, 12.684], [1.06, 7.114, 1.663], [13.245, 7.978, 3.404], [2.658, 12.267, 2.005], [8.719, 7.31, 1.283], [13.188, 13.507, 3.176], [4.475, 2.405, 8.691], [7.434, 3.145, 1.832], [3.797, 11.883, 10.983], [8.504, 6.226, 7.2], [0.497, 0.061, 4.418], [13.22, 8.049, 8.71], [4.185, 13.252, 13.43], [10.885, 10.176, 3.268], [3.952, 7.398, 10.693], [6.462, 13.675, 6.792], [10.012, 9.537, 14.967], [10.634, 7.799, 9.808], [2.404, 9.465, 14.097], [13.333, 4.427, 11.42], [1.67, 14.48, 9.195], [12.197, 0.234, 4.7], [13.891, 4.005, 3.328], [14.697, 9.939, 4.994], [4.066, 3.192, 1.55], [11.503, 3.21, 9.629], [12.917, 15.202, 0.709], [6.187, 10.65, 0.798]]}}, "run_times": ["melt and quench on a learned NEP in LAMMPS, and an anneal on PET-MAD-S 1.6, 6 runs (100 atoms): 616 to 1,425 s each on 4 vCPUs (AMD EPYC, Intel Xeon).", "r²SCAN+rVV10 relaxation in VASP, 6 runs (100 atoms): 1,352 to 3,198 s each on 16 vCPUs (AMD EPYC, Intel Xeon).", "r²SCAN response to a field in VASP, with no result, 3 runs: 100 to 7,108 s each on 16 vCPUs (AMD EPYC, Intel Xeon).", "r²SCAN+rVV10 elastic constants in VASP, 6 runs (100 atoms): 782 to 2,714 s each on 16 vCPUs (AMD EPYC, Intel Xeon).", "HSE06 levels in VASP, 4 runs (100 atoms): 193 to 325 s each on 16 vCPUs (Intel Xeon).", "r²SCAN optical spectrum in VASP, 4 runs (100 atoms): 518 to 655 s each on 16 vCPUs (AMD EPYC, Intel Xeon).", "r²SCAN response to a field in VASP (100 atoms): 5,855 s on 16 vCPUs (Intel Xeon)."]}